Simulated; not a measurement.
{"formula": "Ag3(NO3)2(SCN)", "space_group": "P-1", "property": "electric field gradients and quadrupole couplings", "method": {"name": "r²SCAN", "program": "dft", "known_error": "In our tests on 74 crystals, 83 quadrupole couplings of various elements lay typically 10% from the measured ones, and within 25% four times in five, though small ones can be far off."}, "notes": ["The gradients are for atoms at rest. Vzz is the tensor's principal value of largest size. A coupling is the size of eQVzz/h, for the isotope's tabulated quadrupole moment Q (Stone, IAEA, INDC(NDS)-0833, 2021). A site's number counts its element's sites in the structure's order.", "The remaining notes are on the crystal's structure and ground state.", "r²SCAN puts Cu's and Ag's filled d levels too high, so such a compound's gap is typically 0.8 to 1.5 eV too narrow, and can close."], "caution": "Some of these results are doubtful; see the notes after them.", "structure": {"cell": {"a": 6.287, "b": 7.959, "c": 8.075, "alpha": 105.9, "beta": 93.64, "gamma": 91.57}, "sites": [["Ag", "1a", 0, 0, 0], ["Ag", "1d", 0.5, 0, 0], ["Ag", "2i", 0.0471, 0.648, 0.3143], ["Ag", "2i", 0.4502, 0.2728, 0.6342], ["C", "2i", 0.2748, 0.6073, 0.9388], ["N", "2i", 0.1711, 0.942, 0.6335], ["N", "2i", 0.265, 0.4851, 0.8179], ["N", "2i", 0.316, 0.3178, 0.2837], ["S", "2i", 0.2808, 0.7786, 0.1089], ["O", "2i", 0.0731, 0.8006, 0.6202], ["O", "2i", 0.1924, 0.0582, 0.7772], ["O", "2i", 0.2502, 0.9736, 0.5062], ["O", "2i", 0.2423, 0.3009, 0.1332], ["O", "2i", 0.2793, 0.4499, 0.4044], ["O", "2i", 0.4299, 0.2026, 0.3189]], "relaxed_in": "r²SCAN", "starting_structure": "a measured one from the Crystallography Open Database"}, "values": {"sites": {"Ag1": {"Vzz_1e21_V_per_m2": -8.26, "asymmetry": 0.86}, "Ag2": {"Vzz_1e21_V_per_m2": -7.48, "asymmetry": 0.21}, "Ag3": {"Vzz_1e21_V_per_m2": -4.55, "asymmetry": 0.54}, "Ag4": {"Vzz_1e21_V_per_m2": -6.32, "asymmetry": 0.93}, "C": {"Vzz_1e21_V_per_m2": -2.96, "asymmetry": 0.22}, "N1": {"Vzz_1e21_V_per_m2": -0.74, "asymmetry": 0.52, "Vzz_axis": "at 89° to its shortest bond (to O)", "isotope": "14N", "quadrupole_coupling_size_MHz": 0.365, "highest_NQR_line_MHz": 0.321}, "N2": {"Vzz_1e21_V_per_m2": -3.79, "asymmetry": 0.06, "Vzz_axis": "towards a neighbouring C", "isotope": "14N", "quadrupole_coupling_size_MHz": 1.88, "highest_NQR_line_MHz": 1.44}, "N3": {"Vzz_1e21_V_per_m2": -0.64, "asymmetry": 0.51, "Vzz_axis": "at 89° to its shortest bond (to O)", "isotope": "14N", "quadrupole_coupling_size_MHz": 0.318, "highest_NQR_line_MHz": 0.279}, "S": {"Vzz_1e21_V_per_m2": 19.6, "asymmetry": 0.35, "isotope": "33S", "quadrupole_coupling_size_MHz": 33.0, "highest_NQR_line_MHz": 16.8}, "O1": {"Vzz_1e21_V_per_m2": 20.8, "asymmetry": 0.77, "isotope": "17O", "quadrupole_coupling_size_MHz": 12.9, "highest_NQR_line_MHz": 3.55}, "O2": {"Vzz_1e21_V_per_m2": 21.5, "asymmetry": 0.64, "isotope": "17O", "quadrupole_coupling_size_MHz": 13.3, "highest_NQR_line_MHz": 3.73}, "O3": {"Vzz_1e21_V_per_m2": 21.1, "asymmetry": 0.76, "isotope": "17O", "quadrupole_coupling_size_MHz": 13.1, "highest_NQR_line_MHz": 3.59}, "O4": {"Vzz_1e21_V_per_m2": 21.0, "asymmetry": 0.89, "isotope": "17O", "quadrupole_coupling_size_MHz": 13.0, "highest_NQR_line_MHz": 3.5}, "O5": {"Vzz_1e21_V_per_m2": 21.4, "asymmetry": 0.69, "isotope": "17O", "quadrupole_coupling_size_MHz": 13.2, "highest_NQR_line_MHz": 3.68}, "O6": {"Vzz_1e21_V_per_m2": 21.3, "asymmetry": 0.63, "isotope": "17O", "quadrupole_coupling_size_MHz": 13.2, "highest_NQR_line_MHz": 3.71}}}, "ground_state": {"method": "r²SCAN", "program": "dft", "energy_above_hull_meV_per_atom": 654, "magnetic_order": "none"}, "notes_on_the_results": {"notes": ["By Löwdin's projections, N1's p orbital along the axis of Vzz holds 1.16 electrons, and the two across it 0.98 each on average; N2's p orbital along the axis of Vzz holds 1.44 electrons, and the two across it 1.24 each on average; N3's p orbital along the axis of Vzz holds 1.16 electrons, and the two across it 0.98 each on average. These counts move charge from anions to cations, so they compare only between sites with like neighbours, and to about 0.03 electron. In our tests such counts followed large changes of a gradient, but not always those of about 10%.", "Where the asymmetry is near 1, Vzz's sign and axis say little."]}, "run_times": {"this_property": ["r²SCAN single point with electric field gradients (28 atoms, 96 k-points): 20 s on 16 vCPUs (AMD EPYC).", "r²SCAN single point (28 atoms, 96 k-points): 21 s on 16 vCPUs (AMD EPYC).", "Together these used 11 vCPU-minutes."]}}